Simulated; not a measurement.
{"formula": "KGaW2O8", "space_group": "P-3m1", "property": "band gap", "method": {"name": "HSE06, without phonons or spin–orbit coupling, but for the values that name the coupling", "program": "dft"}, "notes": ["The change that spin–orbit coupling makes to the gap is from HSE06 made self-consistent with it."], "structure": {"cell": {"a": 5.654, "c": 7.035}, "sites": [["K", "1a", 0, 0, 0], ["Ga", "1b", 0, 0, 0.5], ["W", "2d", "1/3", "2/3", 0.2562], ["O", "2d", "1/3", "2/3", 1.009], ["O", "6i", 0.1599, 0.8401, 0.3348]], "relaxed_in": "r²SCAN", "starting_structure": "a calculated one from the Open Quantum Materials Database"}, "values": {"band_gap_eV": 6.29, "gap_type": "direct", "valence_top_at": "M", "conduction_bottom_at": "M", "least_direct_gap_eV": 6.29, "band_gap_with_spin_orbit_eV": 6.27, "least_direct_gap_with_spin_orbit_eV": 6.27}, "ground_state": {"method": "r²SCAN", "program": "dft", "energy_above_hull_meV_per_atom": 34, "band_gap_eV": 5.18, "band_gap_with_spin_orbit_eV": 5.15, "magnetic_order": "none"}, "notes_on_the_results": {"on_the_method": {"known_error": "In our tests on 35 oxides of early transition metals to which it gave over 4 eV, HSE06's gap was always wider than the measured one, mostly an edge of absorption, by 1.0 eV on average."}}, "run_times": {"this_property": ["HSE06 single point with band energies, 2 runs (12 atoms): 9 s (36 k-points, bands at 4 k-points) and 16 s (18 k-points, bands at 1 k-point) on 16 vCPUs.", "HSE06+SOC single point with band energies (12 atoms, 18 k-points, bands at 1 k-point): 28 s on 16 vCPUs (AMD EPYC).", "Together these used 14 vCPU-minutes."]}}